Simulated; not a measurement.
{"material": "amorphous Si₇₂Al₂₈ oxynitride with 37% N", "nominal_atomic_percent": {"Al": 10.9, "N": 22.6, "O": 38.48, "Si": 28.02}, "how_its_cells_were_made": "The learned potential PET-MAD-S 1.6 cooled 6 melts of about 102 atoms (starting temperature 3700 to 4300 K) at 81 to 94 K/ps, with its pressure corrected to DFT's, to 45% of their starting temperature, and then to 300 K in a few ps. VASP, in r²SCAN+rVV10 without spin, then relaxed each glass's atoms and volume at 0 K. Springs kept the hot anions from pairing. So fast a quench leaves more disorder than a real glass has, and the composition may really crystallise or unmix.", "cell": "Number 6 of 6. One cell's values scatter about the glass's.", "atoms_in_the_cell": {"Al": 11, "N": 23, "O": 38, "Si": 28}, "structure": {"method": "A learned potential's quench, last relaxed in r²SCAN+rVV10 by our DFT code.", "cubic_cell_side_angstrom": 11.041, "positions_angstrom": {"Al": [[2.01, 0.58, 5.55], [6.31, 5.87, 10.14], [7.01, 8.89, 3.32], [1.08, 1.74, 7.89], [9.5, 3.15, 4.77], [5.4, 4.72, 5.56], [10.79, 9.98, 2.17], [10.15, 1.69, 0.6], [0.08, 7.25, 3.09], [7.43, 6.79, 7.41], [4.67, 7.45, 8.35]], "N": [[0.4, 2.98, 0.07], [9.87, 6.61, 1.8], [8.18, 2.16, 3.65], [9.89, 9.14, 6.44], [0.64, 6.03, 4.3], [10.18, 3.78, 3.22], [7.97, 6.65, 10.8], [10.57, 8.89, 3.61], [2.3, 9.28, 7.8], [7.62, 4.84, 2.16], [1.17, 7.68, 1.61], [0.56, 6.97, 7.26], [9.27, 10.89, 4.82], [6.43, 7.34, 8.85], [4.79, 6.55, 10.99], [3.44, 10.43, 5.48], [2.93, 6.8, 8.78], [10.72, 2.71, 8.44], [2.08, 5.17, 6.6], [0.6, 0.18, 6.76], [10.24, 9.21, 0.58], [6.53, 5.31, 6.93], [9.06, 7.0, 8.19]], "O": [[9.87, 0.5, 10.4], [1.5, 0.85, 3.92], [9.11, 0.52, 7.65], [8.05, 3.02, 7.79], [7.77, 10.44, 2.74], [2.33, 7.84, 5.43], [4.22, 8.77, 9.64], [2.3, 1.95, 1.61], [6.54, 3.13, 5.62], [1.55, 0.55, 9.09], [1.44, 3.52, 4.58], [8.35, 9.35, 9.68], [8.81, 4.46, 5.69], [3.87, 0.26, 2.93], [5.58, 4.31, 10.32], [3.74, 8.85, 1.22], [9.97, 2.11, 6.04], [8.79, 2.67, 0.99], [4.0, 3.76, 5.47], [5.79, 3.04, 3.14], [1.6, 10.38, 1.79], [10.07, 0.61, 2.21], [4.56, 8.18, 6.79], [2.99, 4.08, 0.06], [5.77, 0.8, 4.62], [1.08, 4.83, 9.18], [2.22, 2.24, 6.6], [10.79, 9.43, 8.82], [7.99, 8.35, 4.7], [10.71, 6.98, 10.23], [4.72, 4.81, 1.83], [7.2, 7.54, 2.21], [1.53, 4.47, 2.14], [5.42, 9.33, 3.84], [1.83, 9.0, 10.48], [9.56, 4.66, 9.82], [6.23, 8.87, 0.1], [5.79, 5.52, 4.11]], "Si": [[8.2, 6.43, 1.65], [3.21, 8.94, 6.3], [6.52, 2.16, 4.25], [2.46, 3.72, 5.82], [5.99, 4.64, 2.79], [0.66, 4.49, 3.51], [1.09, 10.35, 8.18], [10.32, 8.02, 7.6], [7.58, 4.02, 6.61], [2.36, 0.68, 2.59], [8.73, 3.5, 2.33], [7.3, 8.22, 10.11], [9.95, 10.93, 6.37], [4.75, 8.2, 0.13], [1.81, 3.38, 0.96], [10.97, 3.8, 9.7], [9.41, 9.14, 4.78], [4.39, 4.9, 0.27], [1.66, 5.89, 8.11], [2.64, 8.41, 9.22], [8.77, 0.5, 3.34], [4.65, 10.66, 4.24], [9.35, 6.25, 9.72], [1.36, 6.54, 5.74], [10.75, 7.58, 0.71], [9.4, 2.14, 7.59], [2.13, 8.92, 1.06], [9.78, 9.97, 10.21]]}}, "density": {"method": "The volume that VASP's r²SCAN+rVV10 gave after the learned potential's quench.", "known_error": "It was 4% from the measured density (root mean square) in 45 oxide glasses and dense films.", "g_per_cm3": 2.48}, "thermal_conductivity": {"method": "Calculated by the harmonic theory of Allen and Feldman, in r²SCAN+rVV10 without spin, by our plane-wave PAW DFT code. That relaxed the cell's atoms again at its volume, to 0.003 eV/Å, and found its force constants by perturbation theory, at 500 eV and Γ. They were interpolated to 4×4×4 wavevectors, with the long-ranged forces of the Born charges. A mode's diffusivity sums its couplings to the others by the heat flux, and we gave that sum's delta function a Gaussian's standard deviation of 1.6 meV, which is four spacings of the lower half of the modes. The modes have Bose–Einstein statistics, and the structure is frozen at every temperature. Anharmonicity, the long free paths of sound waves, any electrons' heat and a film's interfaces are left out.", "known_error": "It usually reads low, and it failed its check on films. For about 55 bulk oxide glasses at room temperature, it gave a median 0.8 of the measured value, and 0.65 to 1.1 for eight in ten. About a quarter of those were measured as diffusivities, which we multiplied by our own heat capacities. For 19 oxide and nitride films the median was 0.8 too, but that range was 0.5 to 1.6, and it predicted the changes between one laboratory's films no better than assuming none. In–Zn and In–Ga–Zn oxides read 0.45 to 0.75, and no oxide of Hf or Zr could be checked. Other temperatures are nearly unchecked, and the cold values can be much lower still, as Si₃N₄'s was at 100 K.", "at_300_k_w_per_m_k": 0.95, "along_x_y_and_z_at_300_k_w_per_m_k": [0.924, 0.99, 0.935], "by_temperature_w_per_m_k": {"100 K": 0.395, "150 K": 0.6, "200 K": 0.752, "250 K": 0.865, "300 K": 0.95, "400 K": 1.07, "500 K": 1.14, "600 K": 1.19}}, "dielectric_response": {"method": "Perturbation theory in r²SCAN+rVV10 by our DFT code, on a shifted 2×2×2 mesh, with the ions' part from the harmonic modes at Γ. One soft mode can dominate that part in a cell.", "known_error": "These weren't themselves checked against measurements. In 356 oxide cells both constants were a median 2% above those of a method in VASP, whose static constant erred by about 25% against measured oxides. That one was 1.6 to 1.8 times too high for five of nine films with much La or Zr, and only 0.4 to 0.6 of the four highest measured constants, those of Nb₂O₅, SrTa₂O₆, LaLuO₃ and a bismuth borate.", "electronic_dielectric_constant": 2.74, "static_dielectric_constant": 5.59, "mean_born_charges_e": {"Al": 2.57, "N": -2.13, "O": -1.76, "Si": 3.13}}, "run_times": ["r²SCAN+rVV10 relaxation, perturbation theory with a field and Allen–Feldman sums in our DFT code (100 atoms): 476 s on 16 vCPUs (AMD EPYC)."]}